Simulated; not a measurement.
{"formula": "RhPt", "space_group": "C2/m", "property": "electric field gradients and quadrupole couplings", "method": {"name": "r²SCAN", "program": "dft", "known_error": "These runs use's own PAW data, which differ from the ground state's."}, "notes": ["The gradients are for atoms at rest. Vzz is the tensor's principal value of largest size.", "Spin–orbit coupling is left out, which can move the gradients at and beside Pt. In our tests it moved some heavy elements' by next to nothing, and Bi's in Bi₂Se₃ by over half.", "We haven't compared a gradient at Pt with measurement, so the known error doesn't cover it."], "caution": "Some of these results are doubtful; see the notes after them.", "values": {"sites": {"Rh": {"Vzz_1e21_V_per_m2": -1.72, "asymmetry": 0.62}, "Pt": {"Vzz_1e21_V_per_m2": 1.13, "asymmetry": 0.01, "Vzz_axis": "along c"}}}, "structure": {"cell": {"a": 9.078, "b": 2.736, "c": 4.744, "beta": 100.07}, "sites": [["Rh", "4i", 0.1278, 0, 0.3791], ["Pt", "4i", 0.3772, 0, 0.1288]], "relaxed_in": "r²SCAN", "starting_structure": "a calculated one from the Alexandria database"}, "ground_state": {"method": "r²SCAN", "program": "dft", "energy_above_hull_meV_per_atom": 8, "magnetic_order": "none"}, "notes_on_the_results": {"notes": ["By Löwdin's projections in the DFT code, Pt's d orbitals hold 8.88 electrons, and dxy + dx²−y² − (dxz + dyz)/2 − dz² is +0.01, with z along the axis of Vzz. These counts move charge from anions to cations, so they compare only between sites with like neighbours, and to about 0.03 electron. A positive imbalance makes Vzz more positive, but uneven p orbitals, which aren't counted, often outweigh it.", "The gradient at Pt is what is left of large parts that cancel.", "At Rh, a coarser mesh of k-points may change the gradient by up to a quarter, or by 0.04 × 10²¹ V/m² where it is small.", "The remaining notes are on the crystal's structure and ground state.", "The crystal lies 8 meV per atom above another structure of this formula, one from Alexandria in space group I4_1/amd."]}, "run_times": {"this_property": ["r²SCAN single point with electric field gradients (4 atoms, 18,468 k-points): 2.7 min on 16 vCPUs (Intel Xeon).", "r²SCAN single point with electric field gradients on a coarser k-mesh as a check (4 atoms, 7,290 k-points): 3.6 min on 4 vCPUs (Intel Xeon).", "r²SCAN single point (4 atoms, 3,456 k-points): 15 s on 16 vCPUs (Intel Xeon).", "Together these used 62 vCPU-minutes."]}}